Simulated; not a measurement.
{"formula": "Cu2U3O8(CO3)2(OH)2·4H2O", "space_group": "P-1", "property": "electric field gradients and quadrupole couplings", "method": {"name": "r²SCAN+U+rVV10 (U = 3 eV on Cu)", "program": "dft", "known_error": "In our tests on 74 crystals, none a known magnet or with a U, 83 quadrupole couplings lay typically 10% from the measured ones, but small ones can be far off, and in four salts with nearly degenerate d orbitals Fe's Mössbauer splittings were mostly 1.6 to 3 times too large."}, "notes": ["The gradients are for atoms at rest. Vzz is the tensor's principal value of largest size. A coupling is the size of eQVzz/h, for the isotope's tabulated quadrupole moment Q (Stone, IAEA, INDC(NDS)-0833, 2021). A site's number counts its element's sites in the structure's order.", "Spin–orbit coupling is left out, which can move the gradients at and beside U. In our tests it moved some heavy elements' by next to nothing, and Bi's in Bi₂Se₃ by over half.", "The gradients are those of the magnetic state, whose order, uneven filling of the orbitals or slight distortion can give a site a gradient or an asymmetry that the structure's symmetry forbids. Where it makes a site's atoms differ, the largest is given. An NQR line leaves out the hyperfine field of that order, which would split it.", "Our tests had no ²H. Where water or a CH₃, NH₃ or NH₄ group turns, a measured coupling is an average, and can be far smaller.", "The remaining notes are on the crystal's structure and ground state.", "In our tests on ten oxides and oxychlorides of divalent Cu, the gap in r²SCAN with a U missed measured ones by 0.4 eV on average, and was from 1.0 too narrow to 0.4 too wide.", "With spin–orbit coupling a gap in r²SCAN+U+rVV10 is usually too narrow, so it needn't be nearer the real one than the gap without.", "r²SCAN+U+rVV10 can choose the wrong magnetic order, or give one to a crystal that really has none."], "caution": "The crystal's structure or ground state is in some doubt; see the notes after the results.", "structure": {"cell": {"a": 6.898, "b": 7.722, "c": 7.715, "alpha": 90.09, "beta": 91.59, "gamma": 94.32}, "sites": [["Cu", "2i", 0.2643, 0.4964, 0.4939], ["U", "1a", 0, 0, 0], ["U", "2i", 0.4834, 0.862, 0.8033], ["H", "2i", 0.1667, 0.6685, 0.2206], ["H", "2i", 0.1826, 0.3207, 0.7741], ["H", "2i", 0.3234, 0.4875, 0.8226], ["H", "2i", 0.3679, 0.5999, 0.1837], ["H", "2i", 0.5258, 0.2426, 0.5403], ["C", "2i", 0.0278, 0.23, 0.3187], ["O", "2i", 0.0045, 0.8054, 0.1373], ["O", "2i", 0.0359, 0.3344, 0.4455], ["O", "2i", 0.1352, 0.8409, 0.7419], ["O", "2i", 0.178, 0.1857, 0.2391], ["O", "2i", 0.2511, 0.5749, 0.2495], ["O", "2i", 0.2865, 0.4022, 0.7311], ["O", "2i", 0.3154, 0.013, 0.991], ["O", "2i", 0.4615, 0.679, 0.5592], ["O", "2i", 0.4452, 0.665, 0.9318], ["O", "2i", 0.5181, 0.0541, 0.6733]], "relaxed_in": "r²SCAN+U+rVV10 (U = 3 eV on Cu)", "starting_structure": "a measured one from the Crystallography Open Database"}, "values": {"sites": {"Cu": {"Vzz_1e21_V_per_m2": -17.7, "asymmetry": 0.13, "Vzz_axis": "at 88° to its shortest bond (to O)", "isotope": "63Cu", "quadrupole_coupling_size_MHz": 93.9, "highest_NQR_line_MHz": 47.1}, "U1": {"Vzz_1e21_V_per_m2": null}, "U2": {"Vzz_1e21_V_per_m2": null}, "H1": {"Vzz_1e21_V_per_m2": 3.31, "asymmetry": 0.15, "isotope": "2H", "quadrupole_coupling_size_MHz": 0.229, "highest_NQR_line_MHz": 0.18}, "H2": {"Vzz_1e21_V_per_m2": 3.34, "asymmetry": 0.12, "isotope": "2H", "quadrupole_coupling_size_MHz": 0.231, "highest_NQR_line_MHz": 0.18}, "H3": {"Vzz_1e21_V_per_m2": 3.42, "asymmetry": 0.12, "isotope": "2H", "quadrupole_coupling_size_MHz": 0.236, "highest_NQR_line_MHz": 0.184}, "H4": {"Vzz_1e21_V_per_m2": 3.92, "asymmetry": 0.12, "isotope": "2H", "quadrupole_coupling_size_MHz": 0.271, "highest_NQR_line_MHz": 0.212}, "H5": {"Vzz_1e21_V_per_m2": 3.56, "asymmetry": 0.06, "isotope": "2H", "quadrupole_coupling_size_MHz": 0.246, "highest_NQR_line_MHz": 0.188}, "C": {"Vzz_1e21_V_per_m2": 2.63, "asymmetry": 0.21}, "O1": {"Vzz_1e21_V_per_m2": 2.3, "asymmetry": 0.35, "isotope": "17O", "quadrupole_coupling_size_MHz": 1.42, "highest_NQR_line_MHz": 0.417}, "O2": {"Vzz_1e21_V_per_m2": 11.3, "asymmetry": 0.5, "isotope": "17O", "quadrupole_coupling_size_MHz": 6.96, "highest_NQR_line_MHz": 2.0}, "O3": {"Vzz_1e21_V_per_m2": 11.8, "asymmetry": 0.48, "isotope": "17O", "quadrupole_coupling_size_MHz": 7.31, "highest_NQR_line_MHz": 2.1}, "O4": {"Vzz_1e21_V_per_m2": 11.9, "asymmetry": 0.48, "isotope": "17O", "quadrupole_coupling_size_MHz": 7.34, "highest_NQR_line_MHz": 2.12}, "O5": {"Vzz_1e21_V_per_m2": -14.6, "asymmetry": 0.58, "isotope": "17O", "quadrupole_coupling_size_MHz": 9.07, "highest_NQR_line_MHz": 2.57}, "O6": {"Vzz_1e21_V_per_m2": -13.3, "asymmetry": 0.61, "isotope": "17O", "quadrupole_coupling_size_MHz": 8.23, "highest_NQR_line_MHz": 2.32}, "O7": {"Vzz_1e21_V_per_m2": -3.38, "asymmetry": 0.68, "isotope": "17O", "quadrupole_coupling_size_MHz": 2.09, "highest_NQR_line_MHz": 0.584}, "O8": {"Vzz_1e21_V_per_m2": 8.14, "asymmetry": 0.73, "isotope": "17O", "quadrupole_coupling_size_MHz": 5.04, "highest_NQR_line_MHz": 1.39}, "O9": {"Vzz_1e21_V_per_m2": 1.35, "asymmetry": 0.32, "isotope": "17O", "quadrupole_coupling_size_MHz": 0.837, "highest_NQR_line_MHz": 0.246}, "O10": {"Vzz_1e21_V_per_m2": 1.95, "asymmetry": 0.44, "isotope": "17O", "quadrupole_coupling_size_MHz": 1.21, "highest_NQR_line_MHz": 0.35}}}, "ground_state": {"method": "r²SCAN+U+rVV10", "program": "dft", "energy_above_hull_meV_per_atom": 0, "magnetic_order": "ferromagnetic", "kind_of_order_is_decided_in_this_method": false}, "notes_on_the_results": {"notes": ["In 10²¹ V/m², Vzz comes out as −75.3 (asymmetry 0.53) at U1 and +82.3 (asymmetry 0.54) at U2. That isn't given as a value, since the f shell may be partly filled, and this calculation can't be relied on for which of its orbitals are filled.", "By Löwdin's projections, Cu's d orbitals hold 9.23 electrons, and dxy + dx²−y² − (dxz + dyz)/2 − dz² is −0.70, with z along the axis of Vzz. These counts move charge from anions to cations, so they compare only between sites with like neighbours, and to about 0.03 electron. A positive imbalance makes Vzz more positive, but uneven p orbitals, which aren't counted, often outweigh it.", "The remaining notes are on the crystal's structure and ground state.", "The magnetic order is undecided, since the lowest states are too close to rank with confidence.", "The gap depends on the order: in r²SCAN+U+rVV10 and on the same k-points, another state, with opposed spins and no net moment, has a gap that is 0.05 eV wider.", "The electrons with a U may settle in several states, and this is the lowest that a search found in this cell."]}, "run_times": {"this_property": ["r²SCAN+U+rVV10 single point with electric field gradients (37 atoms, 120 k-points, spin-polarised): 88 s on 16 vCPUs (AMD EPYC).", "r²SCAN+U+rVV10 single point (37 atoms, 120 k-points, spin-polarised): 2.5 min on 16 vCPUs (AMD EPYC).", "Together these used 63 vCPU-minutes."]}}